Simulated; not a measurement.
{"formula": "BiS2", "space_group": "P2_1", "property": "surface energy and band edges", "of": {"face": "(1 0 1)", "termination": "S, with Bi at 0.18 Å beneath it as cut"}, "method": {"name": "r²SCAN+rVV10 on a slab, with HSE06 for the band edges that are marked so", "program": "dft", "known_error": "In our tests on ten faces, ionisation energies were on average 0.4 eV off in HSE06 and 0.8 in r²SCAN, and up to 1.1 and 1.7 too low (MgO), and seven faces' affinities 0.3 and 0.4 eV off on average, and up to 0.9 and 1.2; the surface energy is untested."}, "notes": ["Layers, chains or molecules can stay where the learned potential left them, with forces under the limit, so the outer atoms' moves are unsure.", "The cut breaks 8.5 Bi–S (2.78 to 2.93 Å) bonds per nm², besides 6.4 Bi–S (3.22 to 3.40 Å) contacts, for the two new faces together.", "The slab is bare and stoichiometric. A learned potential (PET-OMat) chose its cut and starting positions, from which r²SCAN+rVV10 relaxed it, with its middle held. A reconstruction may have been missed.", "The remaining notes are on the crystal's structure and ground state.", "Without spin–orbit coupling, the gap in r²SCAN+rVV10 of a compound of Pb, Bi or Po can be far wider than the real one, as it is in PbTe and Bi₂Te₃.", "With spin–orbit coupling a gap in r²SCAN+rVV10 is usually too narrow, so it needn't be nearer the real one than the gap without."], "caution": "The crystal's structure or ground state is in some doubt; see the notes after the results.", "values": {"surface_energy_J_per_m2": 0.47, "ionisation_energy_eV": 5.43, "electron_affinity_eV": 4.28, "ionisation_energy_hse06_eV": 5.67, "electron_affinity_hse06_eV": 4.15, "gap_at_face_eV": 1.15, "tensile_surface_stress_averaged_over_directions_N_per_m": 0.3, "outer_atoms_move_out_from_slab_middle_A": {"S": -0.07}}, "structure": {"cell": {"a": 4.028, "b": 10.156, "c": 7.313, "beta": 106.03}, "sites": [["Bi", "2a", 0.0583, 0, 0.1192], ["Bi", "2a", 0.2796, 0.7647, 0.5584], ["S", "2a", 0.0838, 0.2538, 0.1693], ["S", "2a", 0.2958, 0.509, 0.591], ["S", "2a", 0.37, 0.2277, 0.7403], ["S", "2a", 0.4186, 0.0368, 0.8396]], "relaxed_in": "r²SCAN+rVV10", "starting_structure": "a guess, made by putting other elements into another crystal's structure, and relaxing or resizing it with learned potentials", "slab": {"atoms": 72, "thickness_A": 18.3, "surface_cell": {"a": 9.27, "b": 10.16, "gamma": 90.0}}}, "ground_state": {"method": "r²SCAN+rVV10", "program": "dft", "energy_above_hull_meV_per_atom": 22, "magnetic_order": "none"}, "notes_on_the_results": {"notes": ["The values leave out spin–orbit coupling, which takes the crystal's gap from 1.15 to 0.67 eV, and can move both band edges.", "Another cut of this face gives 0.47 J/m².", "The remaining notes are on the crystal's structure and ground state.", "The crystal's structure is within 0.1 Å of space group Cmc2_1.", "Another structure of this formula, one from the Materials Project in space group C2/m, lies 11 meV per atom below the crystal."]}, "run_times": {"this_property": ["The learned potential PET-OMat, first guess at the structure, which DFT may not use (12 atoms): 9 s on 4 vCPUs (AMD EPYC).", "The learned potential PET-OMat, screening and relaxations of candidate slabs, 4 runs (at most 128 atoms): from 51 s (1 face) to 7.6 min (14 faces) on 16 vCPUs, summing to 11 min.", "r²SCAN+rVV10 single point, 16 runs: from 9 s (12 atoms, 132 k-points) to 46 s (72 atoms, 12 k-points, cell with vacuum) on 16 vCPUs (AMD EPYC), summing to 5.6 min.", "r²SCAN+rVV10 single point, 5 runs: from 9 s (12 atoms, 45 k-points) to 27 s (24 atoms, 8 k-points, cell with vacuum) on 4 vCPUs, summing to 86 s.", "r²SCAN+rVV10 relaxation in a fixed cell, 10 runs (cell with vacuum): from 20 s (24 atoms, 8 k-points, 8 steps) to 81 s (48 atoms, 4 k-points, 8 steps) on 16 vCPUs (AMD EPYC), summing to 7.7 min.", "r²SCAN+rVV10 single point with band energies, 5 runs (cell with vacuum): from 33 s (36 atoms, 21 k-points, bands at 21 k-points) to 90 s (72 atoms, 12 k-points, bands at 12 k-points) on 16 vCPUs (AMD EPYC), summing to 5.3 min.", "r²SCAN+rVV10 single point with band energies, 2 runs (12 atoms, bands at 1 k-point): 8 s (24 k-points) and 10 s (56 k-points) on 4 vCPUs (AMD EPYC).", "HSE06 single point with band energies (12 atoms, 56 k-points, bands at 4 k-points): 42 s on 16 vCPUs (AMD EPYC).", "HSE06 single point, 5 runs (cell with vacuum): from 47 s (36 atoms, 4 k-points) to 87 s (48 atoms, 4 k-points) on 16 vCPUs (AMD EPYC), summing to 5.4 min.", "Together these used 9.6 vCPU-hours.", "These runs were for 6 cuts of its faces together."]}}